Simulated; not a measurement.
{"formula": "BeCoI4", "space_group": "I-4", "property": "effective masses", "method": {"name": "r²SCAN+U+rVV10 without spin–orbit coupling or phonons, as the bare bands' conductivity masses, averaged over each edge's carriers at 300 K", "program": "The DFT code and BoltzTraP2 26.3.1"}, "notes": ["A carrier's mass is the harmonic mean over directions.", "The distance to the next band is the least at one k-point, among the states within 0.1 eV of the edge.", "The masses are averaged over magnetic domains.", "Spin–orbit coupling on its heavy atoms can change the masses markedly.", "The moments are held in their order, which a real crystal may have lost at 300 K. Another order, even of nearly the same energy, can halve or double a heavy mass.", "These masses can depend strongly on the U, and with the same U two codes differed by a quarter in one of our tests. Real carriers in such a crystal may hop as small polarons, which are left out.", "The remaining notes are on the crystal's structure and ground state.", "In our tests on five chlorides and bromides, the gap in r²SCAN with a U was up to 1.5 eV too narrow.", "With spin–orbit coupling a gap in r²SCAN+U+rVV10 is usually too narrow, so it needn't be nearer the real one than the gap without.", "r²SCAN+U+rVV10 can choose the wrong magnetic order, or give one to a crystal that really has none."], "caution": "Some of these results are doubtful; see the notes after them.", "structure": {"cell": {"a": 6.094, "c": 11.046}, "sites": [["Be", "2a", 0, 0, 0], ["Co", "2c", 0, 0.5, 0.25], ["I", "8g", 0.2381, 0.2309, 0.1209]], "relaxed_in": "r²SCAN+U+rVV10 (U = 2.3 eV on Co)", "starting_structure": "a calculated one from the Alexandria database"}, "values": {"electron_mass_mₑ": 12, "electron_masses_by_direction_mₑ": {"in the ab plane": 14, "along c": 8.7}, "electron_density_of_states_mass_mₑ": 8.4, "effective_density_of_conduction_states_at_300_K_per_cm3": 6.1e+20, "distance_to_the_next_conduction_band_of_its_spin_eV": 0.02, "hole_mass_mₑ": 2.6, "hole_masses_by_direction_mₑ": {"in the ab plane": 2.9, "along c": 2.1}, "hole_density_of_states_mass_mₑ": 4.1, "effective_density_of_valence_states_at_300_K_per_cm3": 2.1e+20, "distance_to_the_next_valence_band_of_its_spin_eV": 0.04}, "ground_state": {"method": "r²SCAN+U+rVV10", "program": "dft", "energy_above_hull_meV_per_atom": 6, "magnetic_order": "antiferromagnetic"}, "notes_on_the_results": {"notes": ["The magnetic cell is twice as large as the crystal's primitive cell. That folds the bands, so the next band can be the same one, brought from another wavevector."], "on_the_method": {"known_error": "We have no test on magnets or on bands as narrow as its electrons', whose masses depend strongly on the functional and the U, and whose real carriers often hop as small polarons."}}, "run_times": {"this_property": ["r²SCAN+U+rVV10 single point with band energies, 6 runs (12 atoms, 108 k-points, spin-polarised): from 49 s (bands at 1 k-point) to 4.7 min (bands at 320 k-points) on 16 vCPUs (Intel Xeon), summing to 14 min.", "BoltzTraP2, band interpolation and Boltzmann transport (12 atoms, 16 bands, 622 irreducible k-points): 10 s on 4 vCPUs (AMD EPYC).", "Together these used 3.7 vCPU-hours."]}}